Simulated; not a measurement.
{"material": "amorphous SiO₂/largely crystalline HfO₂ with an oxide layer of 50% Ba and 50% Ta", "family": "dipole layers between amorphous silica and largely crystalline hafnia", "design": {"dopant": "Ta", "codopant": "Ba", "share": 50}, "added_cations_1e14_per_cm2": {"Ba": 3.63, "Ta": 3.63}, "method": "Learned potentials made this structure. NEP89 quenched the two films, and PET-MAD relaxed them, and then, with every mass set to 25 u, melted the middle of the stack at 5000 K, held it at 3200 K for 4.5 ps, cooled it to 1400 K in 9 ps and then to 100 K, and relaxed it. r²SCAN at 500 eV (PAW, Γ point, dipole correction) then relaxed it for up to 12 steps, towards 0.12 eV/Å. Atoms tagged 0 stayed where the potentials put them, and those tagged 2 moved as one body. The undoped stacks' and crystalline oxides' values were calculated beforehand in the DFT code, with the same PAW files. A threshold shift is the vacuum step of a blank, which is the same stack with a layer of HfO₂, less this stack's.", "check_against_measurements": "This method missed its check: for six elements, differences between mean shifts were 0.32 V off, where 0.25 was allowed and predicting no change gives 0.44. That supports a large change's direction, and not its size. The other quantities are unchecked. No measured shift was compared for Ba.", "limits": "There is no silicon channel, gate metal or fixed charge, and the layer was put at the interface by hand. The potentials have no explicit long-range electrostatics. PET-MAD's energies favour large dipoles more than r²SCAN's do, so it probably exaggerates differences between layers. The slab's free faces can set its gap. The melt's height is fixed by an assumed volume for each oxide, which the added thickness mostly repeats.", "note": "This is one small glass. Its step scatters from glass to glass by 0.6 to 1.2 V, depending on the layer, so only the mean of many is a prediction. A state's shares are as the DFT code divides it among the atoms, and another division would give other shares.", "zero_of_the_shifts": "The blank only adds HfO₂ to HfO₂, which should shift nothing, yet its vacuum step lies 0.26 ± 0.05 V from that of the stack with no layer, for an unknown cause. So the zero of these shifts is unsure by about that much, and those from the blank were mostly more negative than the measured ones.", "threshold_shift_of_all_cells_V": {"mean": -0.731, "standard_error": 0.082, "cells": 128, "mean_from_the_stack_with_no_layer": -0.466}, "r2SCAN": {"vacuum_step_hafnia_less_silica_eV": -1.324, "slab_gap_eV": 4.068, "highest_filled_state_shares": {"O": 0.96, "Si": 0.04, "Hf": 0.0, "Ta": 0.0, "Ba": 0.0}, "lowest_empty_state_shares": {"O": 0.37, "Si": 0.0, "Hf": 0.2, "Ta": 0.43, "Ba": 0.0}, "threshold_shift_V": 0.59, "largest_force_left_eV_per_angstrom": 0.08, "dopants": {"Ba": {"effective_coordination_number": 5.5, "oxygen_bond_angstrom": 2.715, "share_of_its_oxygens_on_Si": 0.57, "share_of_its_oxygens_on_Hf": 0.43}, "Ta": {"effective_coordination_number": 4.34, "oxygen_bond_angstrom": 1.899, "share_of_its_oxygens_on_Si": 0.35, "share_of_its_oxygens_on_Hf": 0.47}}, "Si_O_Si_bridges": 43, "oxygens_on_one_Si": 11, "O_O_bonds": 0}, "structure_from_the_learned_potentials": {"cell_angstrom": [10.5, 10.5, 30.0], "elements": "O O Si O O O O O O O Si O O O Si Si O O Si Si O O Si Si O O Si O Si Si O Si Si Si Si Si O Si Si O Si O Si O O O O O Si O O O O O O Si O O O O O O O Si O O Si O O O O O O Hf Hf Hf O O O Hf O O O O O Hf O O O Hf Hf Hf O O O Hf O O O O O Hf O O O O O O O Hf O O O O Hf O Hf O O Hf Hf O O O Hf O O O O O Hf O Hf Hf Hf Hf O Hf O O O Hf O Hf Ta O O Ba O O O Ta O Ta O O O O O Ba Ta Ba Ba O O O", "tags": "1010001011010010111101101000001110001111111110101111000010000010000101112211222121112211111212222121121221212212111112122111222222211112111222211111111111111111111111", "positions_angstrom": [[8.381, 8.886, 10.074], [10.096, 2.97, 6.201], [2.157, 10.365, 11.28], [10.276, 7.886, 8.324], [8.275, 9.634, 7.681], [0.673, 5.413, 7.443], [7.268, 2.901, 10.063], [6.567, 9.819, 5.536], [1.105, 6.228, 9.847], [4.575, 3.22, 10.998], [7.968, 6.648, 6.55], [7.662, 6.847, 12.468], [10.433, 0.871, 7.745], [6.603, 4.826, 8.542], [6.538, 7.976, 12.891], [10.237, 1.318, 6.191], [2.944, 4.724, 15.369], [6.353, 1.792, 12.221], [5.909, 1.599, 13.822], [1.95, 5.425, 10.962], [8.426, 7.992, 5.694], [3.176, 1.122, 11.03], [1.862, 3.584, 15.231], [3.906, 7.888, 8.1], [3.299, 6.338, 11.189], [9.047, 0.356, 5.566], [1.273, 0.52, 8.576], [5.052, 3.951, 6.72], [8.095, 9.594, 6.068], [8.754, 8.41, 8.633], [8.708, 0.769, 17.471], [3.911, 7.831, 11.095], [3.189, 2.535, 10.055], [2.573, 0.771, 6.037], [4.541, 2.48, 7.171], [5.128, 10.182, 6.201], [2.981, 8.999, 11.664], [6.123, 3.125, 11.283], [8.058, 10.301, 13.37], [7.001, 9.492, 12.429], [8.002, 4.169, 9.263], [5.3, 7.678, 11.873], [0.076, 4.98, 13.443], [2.31, 3.921, 10.535], [1.112, 5.605, 12.363], [2.347, 10.496, 7.472], [2.621, 2.135, 15.0], [4.578, 6.407, 7.951], [7.994, 5.387, 11.902], [9.166, 4.655, 12.728], [8.429, 5.299, 10.342], [6.625, 4.485, 12.043], [7.896, 7.128, 8.119], [5.435, 1.147, 6.883], [3.135, 2.264, 6.375], [9.962, 4.317, 7.163], [7.214, 0.765, 14.391], [4.354, 2.448, 8.778], [2.32, 7.533, 7.861], [6.473, 6.124, 6.193], [8.878, 5.3, 6.44], [1.109, 0.936, 5.356], [4.267, 8.394, 9.589], [0.96, 6.769, 8.336], [9.624, 3.639, 8.61], [4.681, 8.892, 7.086], [5.628, 5.337, 7.343], [1.876, 1.955, 9.098], [3.78, 10.468, 5.277], [9.35, 0.428, 12.706], [0.793, 3.658, 14.013], [1.273, 10.07, 9.902], [5.847, 5.702, 22.712], [7.102, 2.2, 24.294], [9.003, 4.018, 19.219], [5.948, 2.122, 20.594], [8.57, 5.704, 22.899], [5.848, 2.201, 22.712], [5.81, 0.452, 24.669], [3.57, 7.671, 19.136], [5.808, 7.457, 24.668], [2.023, 0.484, 20.893], [5.085, 1.895, 18.866], [4.711, 6.031, 18.921], [0.555, 3.953, 24.66], [9.686, 7.453, 23.187], [10.148, 5.84, 14.786], [9.971, 7.508, 21.058], [7.804, 9.224, 19.138], [3.59, 0.538, 19.194], [8.618, 0.648, 19.469], [7.104, 9.199, 24.294], [10.405, 8.696, 18.777], [3.322, 2.204, 22.908], [5.85, 9.198, 22.71], [9.685, 3.953, 23.186], [0.556, 0.452, 24.661], [7.21, 7.437, 20.776], [8.572, 9.202, 22.9], [5.125, 3.971, 20.998], [4.957, 9.156, 18.989], [4.434, 7.456, 23.198], [2.343, 9.398, 19.051], [8.252, 7.451, 24.717], [2.997, 3.953, 24.72], [4.68, 7.519, 21.063], [5.809, 3.955, 24.669], [2.05, 4.153, 20.509], [8.249, 3.953, 24.712], [1.847, 9.202, 24.294], [9.97, 3.97, 21.049], [0.555, 7.453, 24.661], [1.184, 0.328, 17.268], [2.411, 2.087, 18.985], [5.871, 5.83, 20.554], [7.57, 5.389, 19.479], [1.173, 2.314, 20.545], [0.598, 5.697, 22.704], [1.11, 3.374, 16.65], [1.848, 5.7, 24.292], [7.104, 5.703, 24.293], [2.046, 7.341, 20.48], [4.663, 0.443, 21.019], [5.476, 2.902, 14.554], [9.685, 0.454, 23.188], [3.32, 9.205, 22.908], [2.996, 0.453, 24.723], [3.32, 5.704, 22.906], [0.595, 2.201, 22.706], [8.251, 0.451, 24.715], [4.436, 0.454, 23.199], [9.962, 0.229, 20.919], [8.73, 7.344, 19.374], [0.945, 9.251, 20.612], [6.185, 9.185, 20.603], [4.436, 3.955, 23.197], [0.105, 8.747, 15.786], [10.382, 1.789, 16.98], [7.291, 5.288, 15.331], [0.597, 9.198, 22.706], [8.568, 2.202, 22.9], [1.849, 2.202, 24.292], [2.994, 7.453, 24.721], [0.88, 5.707, 20.682], [1.118, 8.92, 17.296], [2.103, 9.709, 14.895], [9.046, 3.925, 17.155], [4.965, 5.333, 14.051], [1.266, 0.018, 12.608], [4.747, 0.412, 13.98], [7.168, 0.439, 20.883], [0.132, 10.094, 14.117], [10.192, 5.749, 19.065], [3.37, 0.483, 15.264], [3.995, 0.243, 16.971], [8.816, 9.215, 14.318], [10.22, 2.211, 19.076], [6.099, 7.878, 14.403], [7.705, 2.544, 19.682], [6.627, 0.013, 9.968], [8.813, 5.55, 16.149], [3.676, 3.931, 17.849], [7.038, 9.293, 16.44], [10.392, 1.103, 15.073], [8.468, 7.008, 17.299], [2.429, 7.523, 17.418]]}, "structure_after_r2SCAN": {"cell_angstrom": [10.5, 10.5, 30.0], "elements": "O O Si O O O O O O O Si O O O Si Si O O Si Si O O Si Si O O Si O Si Si O Si Si Si Si Si O Si Si O Si O Si O O O O O Si O O O O O O Si O O O O O O O Si O O Si O O O O O O Hf Hf Hf O O O Hf O O O O O Hf O O O Hf Hf Hf O O O Hf O O O O O Hf O O O O O O O Hf O O O O Hf O Hf O O Hf Hf O O O Hf O O O O O Hf O Hf Hf Hf Hf O Hf O O O Hf O Hf Ta O O Ba O O O Ta O Ta O O O O O Ba Ta Ba Ba O O O", "tags": "1010001011010010111101101000001110001111111110101111000010000010000101112211222121112211111212222121121221212212111112122111222222211112111222211111111111111111111111", "positions_angstrom": [[8.378, 8.882, 10.073], [10.096, 2.97, 6.201], [2.221, 10.337, 11.272], [10.276, 7.886, 8.324], [8.275, 9.634, 7.681], [0.673, 5.413, 7.443], [7.3, 2.895, 10.029], [6.567, 9.819, 5.536], [1.166, 6.226, 9.839], [4.633, 3.184, 11.007], [7.968, 6.648, 6.55], [7.715, 6.831, 12.468], [10.433, 0.871, 7.745], [6.603, 4.826, 8.542], [6.63, 7.997, 12.897], [10.237, 1.318, 6.191], [3.108, 4.776, 15.259], [6.474, 1.803, 12.206], [6.094, 1.6, 13.813], [2.038, 5.426, 10.933], [8.426, 7.992, 5.694], [3.244, 1.081, 10.997], [2.029, 3.63, 15.16], [3.906, 7.888, 8.1], [3.417, 6.309, 11.127], [9.047, 0.356, 5.566], [1.273, 0.52, 8.576], [5.052, 3.951, 6.72], [8.095, 9.594, 6.068], [8.754, 8.41, 8.633], [8.969, 0.89, 17.447], [3.995, 7.813, 11.069], [3.219, 2.515, 10.053], [2.573, 0.771, 6.037], [4.541, 2.48, 7.171], [5.128, 10.182, 6.201], [3.009, 8.94, 11.608], [6.183, 3.116, 11.266], [8.24, 10.256, 13.395], [7.164, 9.486, 12.453], [8.014, 4.173, 9.244], [5.379, 7.748, 11.87], [0.183, 5.001, 13.399], [2.369, 3.911, 10.535], [1.22, 5.638, 12.334], [2.347, 10.496, 7.472], [2.773, 2.175, 14.914], [4.578, 6.407, 7.951], [8.071, 5.382, 11.88], [9.274, 4.666, 12.677], [8.456, 5.311, 10.31], [6.711, 4.466, 12.033], [7.896, 7.128, 8.119], [5.435, 1.147, 6.883], [3.135, 2.264, 6.375], [9.962, 4.317, 7.163], [7.436, 0.813, 14.352], [4.354, 2.448, 8.778], [2.32, 7.533, 7.861], [6.473, 6.124, 6.193], [8.878, 5.3, 6.44], [1.109, 0.936, 5.356], [4.337, 8.395, 9.57], [0.96, 6.769, 8.336], [9.624, 3.639, 8.61], [4.681, 8.892, 7.086], [5.628, 5.337, 7.343], [1.885, 1.947, 9.109], [3.78, 10.468, 5.277], [9.57, 0.269, 12.698], [0.906, 3.686, 13.982], [1.279, 10.083, 9.924], [6.34, 5.805, 22.632], [7.594, 2.303, 24.213], [9.414, 4.121, 19.149], [6.354, 2.228, 20.514], [9.063, 5.807, 22.818], [6.34, 2.304, 22.631], [6.302, 0.554, 24.588], [3.997, 7.758, 19.03], [6.301, 7.56, 24.587], [2.461, 0.58, 20.78], [5.501, 1.971, 18.785], [5.121, 6.106, 18.816], [1.048, 4.056, 24.58], [10.179, 7.555, 23.106], [10.279, 5.902, 14.708], [10.423, 7.61, 20.982], [8.231, 9.336, 19.109], [3.984, 0.632, 19.135], [9.015, 0.766, 19.447], [7.597, 9.302, 24.213], [10.843, 8.742, 18.672], [3.815, 2.306, 22.827], [6.343, 9.3, 22.63], [10.177, 4.055, 23.105], [1.048, 0.555, 24.58], [7.63, 7.534, 20.704], [9.064, 9.304, 22.819], [5.543, 4.072, 20.936], [5.392, 9.246, 18.876], [4.927, 7.558, 23.118], [2.768, 9.479, 18.939], [8.744, 7.553, 24.636], [3.489, 4.055, 24.64], [5.115, 7.632, 20.965], [6.301, 4.058, 24.588], [2.485, 4.25, 20.394], [8.742, 4.055, 24.632], [2.339, 9.304, 24.213], [10.432, 4.065, 20.968], [1.047, 7.555, 24.58], [1.465, 0.399, 17.234], [2.821, 2.188, 18.875], [6.281, 5.925, 20.464], [7.992, 5.471, 19.471], [1.593, 2.412, 20.438], [1.09, 5.799, 22.624], [1.332, 3.439, 16.604], [2.341, 5.803, 24.212], [7.596, 5.805, 24.213], [2.482, 7.422, 20.374], [5.092, 0.532, 20.943], [5.622, 2.862, 14.602], [10.178, 0.556, 23.107], [3.812, 9.308, 22.827], [3.488, 0.556, 24.642], [3.813, 5.807, 22.826], [1.087, 2.303, 22.625], [8.744, 0.554, 24.635], [4.928, 0.556, 23.118], [10.413, 0.326, 20.838], [9.146, 7.446, 19.308], [1.376, 9.326, 20.498], [6.612, 9.284, 20.518], [4.929, 4.058, 23.116], [0.341, 8.664, 15.763], [10.651, 1.821, 16.901], [7.431, 5.359, 15.36], [1.089, 9.3, 22.625], [9.06, 2.304, 22.819], [2.341, 2.305, 24.212], [3.487, 7.555, 24.64], [1.311, 5.791, 20.586], [1.53, 8.98, 17.133], [2.364, 9.692, 15.071], [9.282, 4.053, 17.102], [5.142, 5.381, 14.038], [1.494, -0.021, 12.703], [4.946, 0.395, 13.915], [7.579, 0.548, 20.838], [0.307, 10.021, 14.153], [10.598, 5.845, 18.982], [3.602, 0.562, 15.222], [4.314, 0.393, 16.894], [8.952, 9.215, 14.423], [10.606, 2.297, 18.992], [6.203, 7.912, 14.409], [8.116, 2.668, 19.669], [6.575, -0.031, 10.0], [8.983, 5.658, 16.113], [4.105, 3.966, 17.668], [7.204, 9.407, 16.511], [10.6, 1.074, 15.03], [8.694, 7.112, 17.283], [2.867, 7.61, 17.3]]}, "run_times": ["melt and quench of 2 cells with the learned potential PET-MAD, 64 runs (166 atoms): 1,967 to 9,373 s each on 4 vCPUs (AMD EPYC, Intel Xeon).", "r²SCAN relaxation, 128 runs (166 atoms): 128 to 1,095 s each on 16 vCPUs (AMD EPYC, Intel Xeon).", "HSE06 single point, 4 runs (166 atoms): 546 to 1,048 s each on 16 vCPUs (AMD EPYC, Intel Xeon)."]}